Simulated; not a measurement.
{"formula": "SnVO4", "space_group": "Cmmm", "property": "Bader charges", "method": {"name": "r²SCAN+U (U = 1 eV on V), with Bader's analysis of the density", "program": "our DFT code", "known_error": "In our tests on over 100 crystals, our DFT code's and VASP's mean charges of an element differed by 0.01 e in the median, and by about 0.3 e at most, in perchlorates, where our DFT code's match a calculation with all the electrons."}, "notes": ["A Bader charge is not an oxidation state: in a salt it's usually smaller, and in an alloy it also counts how the atoms share the space.", "Our own script averages the atoms' charges, and gives any maximum of the density on a bond between two like atoms of a non-metal or metalloid to those atoms.", "The values leave out spin–orbit coupling.", "The remaining notes are on the crystal's structure and ground state.", "r²SCAN+U can choose the wrong magnetic order, or give one to a crystal that really has none.", "A U can give moments to a compound with one d electron that really has none, as it does the metal SrVO₃, and VO₂, whose ions really pair."], "values": {"mean_charges_e": {"Sn": 2.61, "V": 2.27, "O": -1.22}, "mean_basin_volumes_Å3": {"Sn": 9.7, "V": 7.0, "O": 12.2}}, "structure": {"cell": {"a": 6.476, "b": 6.521, "c": 3.107}, "sites": [["Sn", "2a", 0, 0, 0], ["V", "2c", 0.5, 0, 0.5], ["O", "4h", 0.208, 0, 0.5], ["O", "4i", 0, 0.3138, 0]], "relaxed_in": "r²SCAN+U (U = 1 eV on V)", "starting_structure": "a calculated one from the Materials Project"}, "ground_state": {"method": "r²SCAN+U", "program": "our DFT code", "energy_above_hull_meV_per_atom": 24, "magnetic_order": "ferromagnetic"}, "run_times": {"this_property": ["Our DFT code, r²SCAN+U single point with Bader charges (6 atoms, 576 k-points, spin-polarised): 38 s on 4 vCPUs (Intel Xeon)."]}}